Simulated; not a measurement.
{"formula": "PmScS3", "space_group": "Pnma", "property": "band gap", "method": {"name": "HSE06, without phonons or spin–orbit coupling", "program": "our DFT code", "known_error": "In our tests on six semiconductors with 4f electrons in the core, HSE06's gap was narrower than the measured one, mostly an edge of absorption, by 0.35 eV on average and by up to 0.6."}, "notes": ["Real 4f levels can lie within the gap, and absorb light below it.", "Coordinates of k are in the reciprocal axes of the conventional cell.", "The remaining notes are on the crystal's structure and ground state.", "Pm is calculated as trivalent, with its 4f electrons held in the core, so their moment and levels are left out. Its PAW file is pslibrary's, regenerated with an added f projector that was set by agreement with VASP."], "structure": {"cell": {"a": 7.127, "b": 9.559, "c": 6.475}, "sites": [["Pm", "4c", 0.0979, 0.25, 0.4628], ["Sc", "4a", 0, 0, 0], ["S", "4c", 0.4607, 0.25, 0.6317], ["S", "8d", 0.1867, 0.564, 0.6781]], "relaxed_in": "r²SCAN", "starting_structure": "a guess, made by putting other elements into another crystal's structure, and relaxing or resizing it with learned potentials"}, "values": {"band_gap_eV": 2.88, "gap_type": "indirect", "valence_top_at": "Γ", "conduction_bottom_at": "zone-boundary point k = (0.5, 0, 0.5)", "least_direct_gap_eV": 2.91, "least_direct_gap_at": "Γ"}, "ground_state": {"method": "r²SCAN", "program": "our DFT code", "energy_above_hull_meV_per_atom": 0, "band_gap_eV": 2.23, "magnetic_order_without_4f_moments": "none"}, "run_times": {"this_property": ["Our DFT code, HSE06 single point with band energies (20 atoms, 24 k-points, bands at 4 k-points): 6.1 min on 16 vCPUs (Intel Xeon)."]}}